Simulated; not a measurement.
{"formula": "Ca4Nb2O9", "space_group": "P2_1/c", "property": "electric field gradients and quadrupole couplings", "method": {"name": "r²SCAN", "program": "dft", "known_error": "In our tests on 74 crystals, 83 quadrupole couplings of various elements lay typically 10% from the measured ones, and within 25% four times in five, though small ones can be far off."}, "notes": ["The gradients are for atoms at rest. Vzz is the tensor's principal value of largest size. A coupling is the size of eQVzz/h, for the isotope's tabulated quadrupole moment Q (Stone, IAEA, INDC(NDS)-0833, 2021). A site's number counts its element's sites in the structure's order.", "The remaining notes are on the crystal's structure and ground state.", "A crystal with this formula and space group has been made, but this one began from another, predicted structure, and needn't have the same arrangement of atoms.", "In a wide-gap oxide of Ti, V, Nb, Ta, Mo or W, the gap in r²SCAN is typically 0 to 15% below the measured edge of absorption, by our tests."], "caution": "Some of these results are doubtful; see the notes after them.", "values": {"sites": {"Ca1": {"Vzz_1e21_V_per_m2": -3.17, "asymmetry": 0.1, "isotope": "43Ca", "quadrupole_coupling_size_MHz": 3.13, "highest_NQR_line_MHz": 0.67}, "Ca2": {"Vzz_1e21_V_per_m2": -0.85, "asymmetry": 0.61, "isotope": "43Ca", "quadrupole_coupling_size_MHz": 0.842, "highest_NQR_line_MHz": 0.174}, "Ca3": {"Vzz_1e21_V_per_m2": -1.64, "asymmetry": 0.97, "isotope": "43Ca", "quadrupole_coupling_size_MHz": 1.62, "highest_NQR_line_MHz": 0.313}, "Ca4": {"Vzz_1e21_V_per_m2": -3.06, "asymmetry": 0.52, "isotope": "43Ca", "quadrupole_coupling_size_MHz": 3.02, "highest_NQR_line_MHz": 0.629}, "Nb1": {"Vzz_1e21_V_per_m2": 18.3, "asymmetry": 0.24, "Vzz_axis": "towards a neighbouring O", "isotope": "93Nb", "quadrupole_coupling_size_MHz": 142, "highest_NQR_line_MHz": 23.5}, "Nb2": {"Vzz_1e21_V_per_m2": 6.15, "asymmetry": 0.48, "Vzz_axis": "at 77° to its shortest bond (to O)", "isotope": "93Nb", "quadrupole_coupling_size_MHz": 47.6, "highest_NQR_line_MHz": 7.77}, "Nb3": {"Vzz_1e21_V_per_m2": -14.6, "asymmetry": 0.47, "Vzz_axis": "towards a neighbouring O", "isotope": "93Nb", "quadrupole_coupling_size_MHz": 113, "highest_NQR_line_MHz": 18.5}, "O1": {"Vzz_1e21_V_per_m2": 2.36, "asymmetry": 0.6, "isotope": "17O", "quadrupole_coupling_size_MHz": 1.46, "highest_NQR_line_MHz": 0.413}, "O2": {"Vzz_1e21_V_per_m2": -1.45, "asymmetry": 0.55, "isotope": "17O", "quadrupole_coupling_size_MHz": 0.895, "highest_NQR_line_MHz": 0.255}, "O3": {"Vzz_1e21_V_per_m2": 3.35, "asymmetry": 0.26, "isotope": "17O", "quadrupole_coupling_size_MHz": 2.07, "highest_NQR_line_MHz": 0.614}, "O4": {"Vzz_1e21_V_per_m2": 1.41, "asymmetry": 0.74, "isotope": "17O", "quadrupole_coupling_size_MHz": 0.875, "highest_NQR_line_MHz": 0.242}, "O5": {"Vzz_1e21_V_per_m2": 1.48, "asymmetry": 0.75, "isotope": "17O", "quadrupole_coupling_size_MHz": 0.915, "highest_NQR_line_MHz": 0.252}, "O6": {"Vzz_1e21_V_per_m2": 3.03, "asymmetry": 0.28, "isotope": "17O", "quadrupole_coupling_size_MHz": 1.87, "highest_NQR_line_MHz": 0.553}, "O7": {"Vzz_1e21_V_per_m2": -2.16, "asymmetry": 0.4, "isotope": "17O", "quadrupole_coupling_size_MHz": 1.34, "highest_NQR_line_MHz": 0.39}, "O8": {"Vzz_1e21_V_per_m2": -2.23, "asymmetry": 0.56, "isotope": "17O", "quadrupole_coupling_size_MHz": 1.38, "highest_NQR_line_MHz": 0.393}, "O9": {"Vzz_1e21_V_per_m2": 1.43, "asymmetry": 0.73, "isotope": "17O", "quadrupole_coupling_size_MHz": 0.885, "highest_NQR_line_MHz": 0.245}}}, "structure": {"cell": {"a": 7.925, "b": 5.793, "c": 18.387, "beta": 114.97}, "sites": [["Ca", "4e", 0.0777, 0.0687, 0.8338], ["Ca", "4e", 0.1596, 0.005, 0.6656], ["Ca", "4e", 0.2581, 0.5549, 0.0106], ["Ca", "4e", 0.4111, 0.0519, 0.1636], ["Nb", "2a", 0, 0, 0], ["Nb", "2b", 0.5, 0, 0], ["Nb", "4e", 0.3196, 0.517, 0.8308], ["O", "4e", 0.1066, 0.2122, 0.5549], ["O", "4e", 0.1531, 0.0483, 0.3804], ["O", "4e", 0.1466, 0.6665, 0.6001], ["O", "4e", 0.1834, 0.1751, 0.2421], ["O", "4e", 0.207, 0.7058, 0.2793], ["O", "4e", 0.2226, 0.5375, 0.4683], ["O", "4e", 0.4602, 0.1962, 0.9048], ["O", "4e", 0.4679, 0.0444, 0.6969], ["O", "4e", 0.4904, 0.7167, 0.9363]], "relaxed_in": "r²SCAN", "starting_structure": "a calculated one from the Materials Project"}, "ground_state": {"method": "r²SCAN", "program": "dft", "energy_above_hull_meV_per_atom": 15, "magnetic_order": "none"}, "notes_on_the_results": {"notes": ["By Löwdin's projections, Nb1's d orbitals hold 3.07 electrons, and dxy + dx²−y² − (dxz + dyz)/2 − dz² is +0.10, with z along the axis of Vzz; Nb2's d orbitals hold 3.04 electrons, and dxy + dx²−y² − (dxz + dyz)/2 − dz² is +0.05, with z along the axis of Vzz; Nb3's d orbitals hold 3.09 electrons, and dxy + dx²−y² − (dxz + dyz)/2 − dz² is −0.07, with z along the axis of Vzz. These counts move charge from anions to cations, so they compare only between sites with like neighbours, and to about 0.03 electron. A positive imbalance makes Vzz more positive, but uneven p orbitals, which aren't counted, often outweigh it.", "Where the asymmetry is near 1, Vzz's sign and axis say little.", "The remaining notes are on the crystal's structure and ground state.", "The crystal lies 15 meV per atom above another structure of this formula, one from the Materials Project in space group P2_1/c too but with its atoms arranged differently."]}, "run_times": {"this_property": ["r²SCAN single point with electric field gradients (60 atoms, 60 k-points): 29 s on 16 vCPUs (AMD EPYC).", "r²SCAN single point (60 atoms, 60 k-points): 34 s on 16 vCPUs (AMD EPYC).", "Together these used 17 vCPU-minutes."]}}